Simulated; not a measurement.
{"formula": "YAl2N3", "space_group": "Cmc2_1", "property": "orbital make-up of the electronic states", "method": {"name": "r²SCAN, with Löwdin's projections of the states", "program": "our DFT code", "known_error": "In our tests on 61 crystals, our DFT code and VASP agreed within 0.05 eV on a centre and 1 point on a share nine times in ten, but another choice of orbitals often changes a share by 10 to 60% of itself, and typically moves a centre by 0.1 eV, or by 0.3 for an early metal's d and 0.7 for a metal's p."}, "notes": ["Our DFT code projects the states on free atoms' orbitals, made orthogonal by Löwdin's method, and our own script averages over energy, so counts and shares are approximate.", "A shell's centre is the mean energy of the middle 80% of its filled states, over all its element's atoms, and its marks are the means around their 10% and 90% points. Its count includes its share of the bonds, so a formally empty shell has one too.", "What a shell has below the lowest energy that is counted, as in the 2s bands of N, O and F, is left out, so its count can be short.", "Energies are from the valence-band top, and states are counted down to −12 eV. A shell may have gaps between its marks, so its centre is a mean and needn't be a level. Weight in a distant band can pull a mark far out, and the centre too.", "The shares of the highest filled and the lowest empty state are means over any states that are degenerate with them. Those within 0.3 eV can differ, since a flatter band nearby can outweigh that state.", "The rest of the states lies in shells that aren't named, such as most elements' outer s, or in no orbital, as between the atoms. Most metals' empty p shells aren't projected on, so their neighbours' counts and shares take in part of that weight.", "The d shell of Y is wide enough to take in part of the neighbours' states, so its weight in the filled states can be too high.", "The remaining notes are on the crystal's structure and ground state.", "The gap in r²SCAN is typically 20 to 30% too narrow, by our tests."], "structure": {"cell": {"a": 10.126, "b": 5.737, "c": 5.126}, "sites": [["Y", "4a", 0, 0.1934, 0], ["Al", "8b", 0.1756, 0.3348, 0.4737], ["N", "4a", 0, 0.2114, 0.5281], ["N", "8b", 0.1942, 0.3622, 0.1092]], "relaxed_in": "r²SCAN", "starting_structure": "a calculated one from the Materials Project"}, "values": {"filled_shells": {"Y 4d": {"electrons_per_atom": 1.4, "centre_eV": -2.25, "lower_mark_eV": -4.7, "upper_mark_eV": -0.6}, "Al 3p": {"electrons_per_atom": 0.8, "centre_eV": -2.93, "lower_mark_eV": -4.7, "upper_mark_eV": -1.2}, "N 2p": {"electrons_per_atom": 4.5, "centre_eV": -2.05, "lower_mark_eV": -4.6, "upper_mark_eV": -0.5}}, "shares_within_0.3_eV_of_the_valence_band_top_percent": {"N 2p": 89, "Y 4d": 5, "Al 3p": 2, "the rest": 4}, "shares_within_0.3_eV_of_the_conduction_band_bottom_percent": {"Y 4d": 80, "Al 3p": 8, "N 2p": 6, "the rest": 5}, "shares_of_the_highest_filled_state_percent": {"N 2p": 90, "Y 4d": 5, "Al 3p": 2, "the rest": 3}, "shares_of_the_lowest_empty_state_percent": {"Y 4d": 81, "Al 3p": 10, "N 2p": 4, "the rest": 5}}, "ground_state": {"method": "r²SCAN", "program": "our DFT code", "energy_above_hull_meV_per_atom": 99, "magnetic_order": "none"}, "run_times": {"this_property": ["Our DFT code, r²SCAN single point with density of states (12 atoms, 5×5×5 k-mesh, 11×11×11 k-mesh for the density of states): 11 s on 16 vCPUs (AMD EPYC)."]}}